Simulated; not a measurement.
{"formula": "PbPu(AsO4)2", "space_group": "C2/m", "property": "effective masses", "method": {"name": "r²SCAN without spin–orbit coupling or phonons, as the bare bands' conductivity masses, averaged over each edge's carriers at 300 K", "program": "The DFT code and BoltzTraP2 26.3.1"}, "notes": ["A carrier's mass is the harmonic mean over directions.", "The distance to the next band is the least at one k-point, among the states within 0.1 eV of the edge.", "A density-of-states mass is that of one band with both spins which would hold as many carriers.", "The moments are held in their order, which a real crystal may have lost at 300 K. Another order, even of nearly the same energy, can halve or double a heavy mass.", "Values are capped at 50 mₑ. A heavier mass is only rough, and the interpolation's noise can make it far too light.", "In reality an actinide's 5f bands are much changed by spin–orbit coupling and by correlation, which are left out, so the figures for any edge that is made of them are only a rough guide.", "Coordinates of k are in the reciprocal axes of the conventional cell.", "The remaining notes are on the crystal's structure and ground state.", "A partly filled 5f shell has several states in r²SCAN, and a calculation can end in one that is up to 0.1 eV per atom above the lowest, with another gap and another ranking of the magnetic orders.", "r²SCAN puts the filled 5f levels of plutonium too high and the empty ones too low, so the real gap may be much wider than r²SCAN's, as it was by 1.5 to 2 eV in our tests of three dioxides.", "With spin–orbit coupling a gap in r²SCAN is usually too narrow, so it needn't be nearer the real one than the gap without.", "r²SCAN can choose the wrong magnetic order, or give one to a crystal that really has none."], "caution": "Some of these results are doubtful; see the notes after them.", "structure": {"cell": {"a": 8.516, "b": 5.814, "c": 7.789, "beta": 91.39}, "sites": [["Pb", "2a", 0, 0, 0], ["Pu", "2c", 0, 0, 0.5], ["As", "4i", 0.37, 0, 0.7397], ["O", "4i", 0.2495, 0, 0.5625], ["O", "4i", 0.2876, 0, 0.9295], ["O", "8j", 0.0186, 0.2581, 0.2827]], "relaxed_in": "r²SCAN", "starting_structure": "a calculated one from the Alexandria database"}, "values": {"electron_mass_mₑ": 5.1, "electron_masses_by_direction_mₑ": {"along a": 3.0, "along b": 4.0, "along c": "over 50"}, "electron_density_of_states_mass_mₑ": 3.9, "effective_density_of_conduction_states_at_300_K_per_cm3": 1.9e+20, "conduction_bottom_at": "zone-boundary point k = (1, 0, 0)", "distance_to_the_next_conduction_band_of_its_spin_eV": 0.27, "distance_to_the_conduction_bottom_of_the_other_spin_eV": 1.08, "hole_mass_mₑ": 5.7, "hole_masses_by_direction_mₑ": {"along b": 2.1, "at 4° from the normal to the bc plane": 25, "at 4° from c": "over 50"}, "hole_density_of_states_mass_mₑ": 6.5, "effective_density_of_valence_states_at_300_K_per_cm3": 4.2e+20, "valence_top_at": "Γ", "distance_to_the_next_valence_band_of_its_spin_eV": 0.0, "distance_to_the_valence_top_of_the_other_spin_eV": 0.77}, "ground_state": {"method": "r²SCAN", "program": "dft", "energy_above_hull_meV_per_atom": 46, "magnetic_order": "ferromagnetic", "kind_of_order_is_decided_in_this_method": false}, "notes_on_the_results": {"notes": ["Electrons, whose edge lies at the zone-boundary point k = (1, 0, 0): 2.95 mₑ along a, 3.97 along b and 550 along c, with a harmonic mean of 5.06. Their density-of-states mass, that of one band with both spins which would hold as many carriers as all their valleys do, is 3.92 mₑ. At the edge's own wavevector, the next band of its spin lies 0.46 eV higher. Among the states within 0.1 eV of the edge, that vertical distance falls to about 0.27 eV. The other spin's edge lies about 1.08 eV higher.", "Holes, whose edge lies at Γ: 2.06 mₑ along b, 25.4 at 4° from the normal to the bc plane and 160 at 4° from c, with a harmonic mean of 5.66. Their density-of-states mass, that of one band with both spins which would hold as many carriers as all their valleys do, is 6.52 mₑ. At the edge's own wavevector, the next band of its spin lies 0.14 eV lower. Among the states within 0.1 eV of the edge, that vertical distance falls to zero. The other spin's edge lies about 0.77 eV lower.", "HSE06 puts the valence top at zone-boundary point k = (0.5, 0.5, −0.5), so the holes' masses may differ from these.", "The gap of these bands, 1.30 eV, is well under HSE06's, 3.07, so their edges may be other states than the real ones, or have other shapes.", "The remaining notes are on the crystal's structure and ground state.", "The ground state's moments on plutonium are the spins alone, without the orbital moments that spin–orbit coupling brings. The real moments on plutonium, and their order, may be quite different, or they may vanish.", "The magnetic order is undecided, since the lowest states are too close to rank with confidence.", "The gap depends on the order: in r²SCAN and on the same k-points, another state, with opposed spins and no net moment, has a gap that is 0.18 eV wider."], "on_the_method": {"known_error": "We have no test on magnets or on bands as narrow as its electrons' and holes', whose masses depend strongly on the functional, and whose real carriers often hop as small polarons."}}, "run_times": {"this_property": ["r²SCAN single point with band energies, 5 runs (12 atoms, 256 k-points, spin-polarised): from 32 s (bands at 257 k-points) to 73 s (bands at 298 k-points) on 16 vCPUs, summing to 3.8 min.", "BoltzTraP2, band interpolation and Boltzmann transport (12 atoms, 6 bands, 597 irreducible k-points): 9 s on 4 vCPUs (AMD EPYC).", "Together these used 61 vCPU-minutes."]}}